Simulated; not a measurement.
{"formula": "AgSn4Se5", "space_group": "I4/m", "property": "relaxed structure and formation energy", "method": {"name": "r²SCAN+rVV10", "program": "dft", "known_error": "On compounds with a large volume per atom in our tests, it missed measured formation enthalpies by 0.06 eV per atom and volumes by 1.7% on average. Its competing phases and elements may have used any of our builds. Put on one zero, their energies agreed within 0.13 meV per atom in nine of ten, but about one magnetic run in fifty ended in another state."}, "notes": ["A learned potential took the relaxation's first steps, and DFT finished it. No distortion of lower symmetry was looked for, except any that an order of spins or orbitals brings, so the crystal may be unstable against one.", "The values with spin–orbit coupling rest on a further run, with no atom moved. All the others leave it out.", "The hull is built from a list of measured and predicted phases of these elements, in the same method. Most of those were relaxed by a learned potential and then loosely by DFT, which in a few left the potential's cell as it was.", "In our tests the cohesive energies of 22 transition metals missed by 0.4 eV per atom on average, and a compound carries its elements' errors in proportion.", "The states at the Fermi level are averaged over about 0.1 eV.", "A label such as Se1 counts that element's sites, in the structure's order.", "The formation energy is relative to fcc Ag, grey Sn and trigonal Se.", "Our list of phases has no other structure of this formula, so none was compared."], "values": {"formation_energy_eV_per_atom": -0.394, "energy_above_hull_meV_per_atom": 35, "cohesive_energy_eV_per_atom": 3.45, "band_gap_eV": 0.0, "states_at_fermi_level_per_eV_per_atom": 0.29, "unenhanced_sommerfeld_coefficient_mJ_per_K2_per_mol_of_atoms": 0.68, "density_g_per_cm3": 6.46, "volume_Å3_per_atom": 25.14, "magnetic_order": "none", "formation_energy_with_spin_orbit_eV_per_atom": -0.385, "band_gap_with_spin_orbit_eV": 0.0, "states_at_fermi_level_with_spin_orbit_per_eV_per_atom": 0.29, "dimensions_of_bonding": 3, "is_polar": false, "nearest_neighbours_Å": {"Ag–Se": 2.91, "Sn–Se": 2.91}, "neighbours": {"Ag": "6 Se at 2.91 Å [AgSe₆ octahedron]", "Sn": "6 Se at 2.91 to 3.00 Å [SnSe₆ octahedron]", "Se1": "4 Sn at 2.91 Å and 2 Ag at 2.91 Å", "Se2": "1 Ag at 2.91 Å and 5 Sn at 2.91 to 3.00 Å"}, "lowest_mixture_of_other_formulas": [{"formula": "SnSe", "space_group": "Pnma", "share_of_atoms": 0.6, "formation_energy_eV_per_atom": -0.478, "structure_is_from": "the Materials Project"}, {"formula": "AgSnSe2", "space_group": "R-3m", "share_of_atoms": 0.4, "formation_energy_eV_per_atom": -0.357, "structure_is_from": "the Materials Project"}], "energy_above_that_mixture_meV_per_atom": 35}, "structure": {"cell": {"a": 9.29, "c": 5.826}, "sites": [["Ag", "2a", 0, 0, 0], ["Sn", "8h", 0.2017, 0.4051, 0], ["Se", "2b", 0, 0, 0.5], ["Se", "8h", 0.0966, 0.7021, 0]], "relaxed_in": "r²SCAN+rVV10", "before_relaxation": {"source": "a calculated one from the Alexandria database", "space_group": "I4/m", "cell": {"a": 9.398, "c": 5.904}, "sites": [["Ag", "2a", 0, 0, 0], ["Sn", "8h", 0.2017, 0.4057, 0], ["Se", "2b", 0, 0, 0.5], ["Se", "8h", 0.0967, 0.7024, 0]]}}, "notes_on_the_results": {"notes": ["Through its 6 Se, Ag shares edges with 12 Sn, and corners with 2 Ag (Ag–Se–Ag 180°) and 4 Sn. Through its 6 Se, Sn shares edges with 3 Ag and 9 Sn, and corners with 1 Ag and 5 Sn (Sn–Se–Sn 178 to 180°).", "The relaxed crystal is itself among the listed phases, one from Alexandria.", "No lower state came from starting with parallel spins."]}, "run_times": {"relaxation_and_ground_state": ["The learned potential PET-MAD, first guess at the structure, which DFT may not use (10 atoms): 11 s on 4 vCPUs (AMD EPYC).", "r²SCAN+rVV10 single point, 5 runs (10 atoms): from 6 s (160 k-points, light settings) to 16 s (160 k-points, spin-polarised, light settings) on 4 vCPUs, summing to 65 s.", "r²SCAN+rVV10 relaxation (10 atoms, 160 k-points, 5 steps): 4 s on one H100 GPU.", "r²SCAN+rVV10 relaxation (10 atoms, 360 k-points, 3 steps): 18 s on 16 vCPUs (Intel Xeon).", "r²SCAN+rVV10 single point with band energies (10 atoms, 180 k-points, bands at 125 k-points): 36 s on 4 vCPUs (Intel Xeon Platinum 8488C).", "r²SCAN+rVV10 single point with density of states (10 atoms, 5×5×5 k-mesh, 10×10×10 k-mesh for the density of states): 23 s on 4 vCPUs (Intel Xeon 6975P-C).", "r²SCAN+rVV10+SOC single point with density of states (10 atoms, 5×5×5 k-mesh, 10×10×10 k-mesh for the density of states): 4 s on one H100 GPU.", "Together these used 14 vCPU-minutes and 8 s of an H100."]}}